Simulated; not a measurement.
{"formula": "LuHCl", "space_group": "R-3m", "property": "Seebeck coefficient against doping and temperature", "of": {"carriers": "holes"}, "method": {"name": "Boltzmann equation at a constant relaxation time, on HSE06's bands with spin–orbit coupling, as our own script fitted them to its levels and r²SCAN's", "program": "The DFT code and BoltzTraP2 26.3.1", "known_error": "In our tests on five undoped semimetals at 300 K, it had the wrong sign in two, and missed the measured coefficients by 8 to 79 μV/K, while it gave another, Fe₂VAl, a false gap of about 1 eV. In later tests with the DFT code on ScAs and WSi₂, whose bands overlap by over 1 eV, it had the right signs, and missed their small coefficients by up to 7 μV/K. Our only test on a doped crystal whose bands overlap by over 0.1 eV in r²SCAN was Cu₃SbSe₄, which is really a semiconductor, and there it missed measured coefficients by up to 370 μV/K. Our checks add no k-points between the lines that a note describes, so a value can occasionally be off by several times what they show, above all where many bands cross near an edge, as in a supercell."}, "notes": ["Each mass is that of one parabolic band with as many holes and the same conductivity or Seebeck coefficient. Those are of the holes alone, and count the undoped crystal's own among them.", "While one sign of carrier conducts, the coefficient depends on how the relaxation time changes with energy, and not on its length. The second set of values has scattering in proportion to the density of states, which in doped crystals missed measurements by more, nearly always falling short, and sometimes had the wrong sign. Among undoped semimetals it had the measured sign in CoSi, NbP, NbAs, TaAs and ScAs, but on r²SCAN's bands not in Fe₂VAl.", "Doping only moves the Fermi level in the static crystal's bands, which is crude at 10²¹ per cm³. Phonon drag and polarons are left out, and whether the crystal can be so doped or so heated isn't calculated."], "caution": "Some of these results are doubtful; see the notes after them.", "structure": {"cell": {"a": 3.61, "c": 26.827}, "sites": [["Lu", "6c", 0, 0, 0.1182], ["H", "6c", 0, 0, 0.1969], ["Cl", "6c", 0, 0, 0.3891]], "relaxed_in": "r²SCAN+rVV10", "starting_structure": "a calculated one from the Materials Project"}, "values": {"net_doping_per_cm3": [1e+18, 1e+19, 1e+20, 1e+21], "seebeck_coefficient_microvolt_per_K": {"300 K": [-21, -21, -19, 6], "600 K": [-29, -29, -26, 12], "900 K": [-32, -31, -28, 15]}, "seebeck_coefficient_with_scattering_by_density_of_states_microvolt_per_K": {"300 K": [57, 58, 70, 1], "600 K": [101, 102, 102, 3], "900 K": [96, 96, 93, 8]}, "seebeck_coefficient_by_axis_microvolt_per_K": {"a": {"300 K": [-20, -20, -19, 6], "600 K": [-28, -28, -25, 12], "900 K": [-31, -30, -27, 15]}, "c": {"300 K": [-43, -44, -57, null], "600 K": [-81, -82, -95, null], "900 K": [-104, -105, -117, null]}}, "conductivity_over_relaxation_time_1e18_per_ohm_m_s": {"300 K": [53, 53, 51, 59], "600 K": [54, 54, 52, 58], "900 K": [56, 55, 54, 59]}, "conductivity_over_relaxation_time_by_axis_1e18_per_ohm_m_s": {"a": {"300 K": [77, 77, 75, 88], "600 K": [79, 79, 77, 88], "900 K": [82, 82, 80, 88]}, "c": {"300 K": [3.3, 3.3, 3.0, null], "600 K": [2.5, 2.5, 2.2, null], "900 K": [2.0, 2.0, 1.8, null]}}, "undoped_seebeck_coefficient_microvolt_per_K": {"300 K": -21, "600 K": -29, "900 K": -32}, "undoped_seebeck_coefficient_with_scattering_by_density_of_states_microvolt_per_K": {"300 K": 56, "600 K": 101, "900 K": 96}, "undoped_seebeck_coefficient_by_axis_microvolt_per_K": {"a": {"300 K": -20, "600 K": -28, "900 K": -31}, "c": {"300 K": -43, "600 K": -81, "900 K": -104}}, "undoped_conductivity_over_relaxation_time_1e18_per_ohm_m_s": {"300 K": 53, "600 K": 54, "900 K": 56}, "undoped_conductivity_over_relaxation_time_by_axis_1e18_per_ohm_m_s": {"a": {"300 K": 77, "600 K": 79, "900 K": 82}, "c": {"300 K": 3.3, "600 K": 2.5, "900 K": 2.0}}, "undoped_carriers_of_each_sign_per_cm3": {"300 K": 4.8e+20, "600 K": 5e+20, "900 K": 5.3e+20}, "fermi_level_below_the_valence_band_top_eV": {"300 K": [0.45, 0.45, 0.47, 0.85], "600 K": [0.47, 0.47, 0.49, 0.85], "900 K": [0.49, 0.5, 0.51, 0.85]}, "conductivity_mass_in_electron_masses": {"300 K": [0.37, 0.37, 0.37, 0.48], "600 K": [0.37, 0.37, 0.38, 0.48], "900 K": [0.39, 0.39, 0.39, 0.49]}, "seebeck_mass_in_electron_masses": {"300 K": [0.26, 0.26, 0.25, 0.19], "600 K": [0.26, 0.26, 0.25, 0.2], "900 K": [0.26, 0.26, 0.25, 0.2]}, "highest_power_factor_over_relaxation_time_1e10_W_per_m_K2_s": {"300 K": 0.28, "600 K": 0.83, "900 K": 1.4}, "doping_at_that_power_factor_per_cm3": {"300 K": 7e+20, "600 K": 9e+20, "900 K": 1e+21}, "seebeck_coefficient_at_that_power_factor_microvolt_per_K": {"300 K": 8, "600 K": 12, "900 K": 15}, "overlap_of_these_bands_eV": 0.55}, "ground_state": {"method": "r²SCAN+rVV10", "program": "dft", "energy_above_hull_meV_per_atom": 0, "magnetic_order": "none"}, "notes_on_the_results": {"notes": ["The bands are r²SCAN's, corrected by a fit to HSE06's own levels at 58 k-points. Near the edges the fit misses a point that is left out of it by about 2 meV, on average.", "The bands have an overlap of 0.55 eV, against an overlap of 0.53 eV in r²SCAN with spin–orbit coupling. A narrow gap or an overlap can change much with the method, and these results with it.", "Within 0.3 eV of their top, the valence bands have maxima at the zone-boundary point k = (0, 0, 1.5) (one valley). Here k is in the reciprocal axes of the conventional cell. Valleys with a barrier of under 15 meV between them count as one. Where two bands cross, the interpolation can make the crossing look like a valley.", "The sums count the calculated bands' states within 1.2 eV of the band edges, with BoltzTraP2's limit on the Fermi function's argument (fd._FD_XMAX) set to 60. For the second set, our script finds the mean squared velocity at each energy in bins of 0.005 meV, on up to eight randomly shifted k-meshes.", "BoltzTraP2 interpolated the bands from 992 k-points that symmetry leaves distinct, and misses further points near the edges by about 1 meV. The crystal's lattice planes lie up to 8.9 Å apart, so each k-point near a band edge was put on a line of 12 across the zone, at right angles to those planes. As a check, the sums were repeated with lines of half as many, and with a Fourier series that is smoother from one line to the next, and on a coarser mesh of the interpolated bands, each time with other random shifts. That changes the given tables of Seebeck coefficients and conductivities by 1% or less, with a coefficient's size taken as at least 86 μV/K and at most 500. The values along an axis are null wherever it conducts under 2% as well as the best, since the fit's errors of a few meV can exceed the bands' own dispersion along it.", "If the real crystal has a gap, even HSE06 may leave it too narrow or closed, since the structure was relaxed without one, which can move the bonds that set it.", "The undoped crystal's own electrons and holes change the coefficient by 10 μV/K or more up to 10²⁰ per cm³ at 300 K, up to 10²⁰ at 600 K and up to 10²⁰ at 900 K, and the second set's often at heavier doping and lower temperature too. Those values, of which some even have their sign reversed, hang on the overlap, and on giving electrons and holes the same relaxation time.", "The undoped values hang on the overlap, and the coefficient above all on the assumption that electrons and holes have the same relaxation time. At 300, 600 and 900 K the two sets disagree even in its sign, so the bands alone don't settle it.", "The values without an axis are for grains of all orientations side by side. It can conduct under 5% as well along c as it does at best, so the coefficient there is of little use, and a few carriers of the other sign can set it.", "The highest power factor is sought among the dopings of 10¹⁷ to 10²¹ per cm³ that give the coefficient the carriers' own sign, and leave the Fermi level within 0.5 eV of the overlap. At 900 K it is still rising at one of those limits. At 300, 600 and 900 K its coefficient is under 100 μV/K in size, so the carriers' own conduction of heat would leave a poor thermoelectric."]}, "run_times": {"this_property": ["r²SCAN single point, 2 runs (6 atoms): 6 s (100 k-points) and 13 s (1,024 k-points) on 4 vCPUs (Intel Xeon).", "r²SCAN single point with band energies, 2 runs (6 atoms, 578 k-points): 10 s (bands at 18 k-points) and 25 s (bands at 267 k-points) on 4 vCPUs (Intel Xeon).", "r²SCAN single point with band energies (6 atoms, 578 k-points, bands at 776 k-points): 14 s on 16 vCPUs (Intel Xeon).", "r²SCAN+SOC single point with band energies, 8 runs (6 atoms, 675 k-points): from 5 s (bands at 6 k-points) to 31 s (bands at 132 k-points) on 16 vCPUs, summing to 2.0 min.", "Gaussian-process model of a hybrid's correction to the bands, 3 runs: 1 s each on 4 vCPUs (AMD EPYC), summing to 3 s.", "HSE06+SOC single point with band energies, 2 runs (6 atoms, 50 k-points, light settings): 86 s (bands at 28 k-points) and 87 s (bands at 20 k-points) on 16 vCPUs (Intel Xeon).", "r²SCAN+SOC single point with band energies, 3 runs (6 atoms, 675 k-points): from 14 s (bands at 154 k-points) to 16 s (bands at 155 k-points) on 16 vCPUs (Intel Xeon), summing to 45 s.", "BoltzTraP2, band interpolation and Boltzmann transport, 4 runs (6 atoms, 5 bands): from 15 s (769 irreducible k-points) to 28 s (992 irreducible k-points) on 4 vCPUs (AMD EPYC), summing to 74 s.", "BoltzTraP2, band interpolation and search for valleys (6 atoms, 5 bands, 534 irreducible k-points): 5 s on 4 vCPUs (AMD EPYC).", "Together these used 1.7 vCPU-hours."]}}